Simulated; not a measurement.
{"formula": "Ho2Se3", "space_group": "Fddd", "property": "refractive index and optical absorption", "method": {"name": "r²SCAN+rVV10 by independent particles, moved to HSE06's gap, without excitons, local fields, phonons or spin–orbit coupling", "program": "our DFT code", "known_error": "We have no test with 4f electrons held in the core, and in our tests on 54 other crystals with direct gaps over 1.2 eV, it missed the refractive index measured below the gap by 3% on average."}, "notes": ["The 4f electrons of Ho are held in the core, so every transition from or to them is missing, and the real crystal can absorb light below these onsets.", "The onsets share the error of HSE06's gap. In our tests on six semiconductors with 4f electrons in the core, HSE06's gap was narrower than the measured one, mostly an edge of absorption, by 0.35 eV on average and by up to 0.6.", "The remaining notes are on the crystal's structure and ground state.", "Ho is calculated as trivalent, with its 4f electrons held in the core, so their moment and levels are left out. Its PAW file is pslibrary's, regenerated with an added f projector that was set by agreement with VASP.", "The gap in r²SCAN+rVV10 is typically 20 to 30% too narrow, by our tests."], "structure": {"origin_choice": 2, "cell": {"a": 8.101, "b": 11.363, "c": 24.185}, "sites": [["Ho", "16g", 0.125, 0.125, 0.0409], ["Ho", "16g", 0.125, 0.125, 0.3776], ["Se", "16e", 0.369, 0.125, 0.125], ["Se", "32h", 0.1185, 0.3731, 0.2064]], "relaxed_in": "r²SCAN+rVV10", "starting_structure": "a calculated one from the Materials Project"}, "values": {"refractive_index_at_long_wavelengths": 2.56, "electronic_permittivity": 6.56, "refractive_index_at_589_nm": 2.81, "birefringence_at_long_wavelengths": 0.01, "birefringence_at_589_nm": 0.007, "abbe_number": null, "onset_of_direct_absorption_at_1_per_μm_eV": 2.74, "onset_above_band_gap_eV": 0.77, "onset_of_direct_absorption_at_10_per_μm_eV": 2.96, "direct_absorption_at_589_nm_per_μm": 0, "efficiency_of_an_ideal_solar_cell_0.5_μm_thick_by_direct_absorption_percent": 6.6}, "ground_state": {"method": "r²SCAN+rVV10", "program": "our DFT code", "energy_above_hull_meV_per_atom": 0, "magnetic_order_without_4f_moments": "none"}, "notes_on_the_results": {"notes": ["Every transition is moved up by 0.41 eV, which makes the least direct gap 2.00 eV, as in HSE06. The band gap in HSE06 is 1.97 eV, and without phonons nothing is absorbed between the two.", "The transition across r²SCAN+rVV10's least direct gap, at Γ, is forbidden or nearly so: its Kane energy 2|p|²/m is under 0.01 eV. The first transition at that point whose mean Kane energy is 1 eV or more lies 0.99 eV higher.", "Direct absorption that is under 1 per μm, but can still matter in a thick piece, begins at the least direct gap of 2.00 eV.", "Some polarisation reaches 1 per μm at 2.60 eV, and at 2.85 eV all of them do, a spread of 0.25 eV. By axis, it is first reached at 2.60 eV along a, 2.77 eV along b and 2.85 eV along c.", "Up to 9 eV, the mean ε₂, smoothed by 0.1 eV, has peaks of 8.9 at 3.6 eV and 8.1 at 7.2 eV.", "The mean index rises by 0.2865 from 656 to 486 nm, for an Abbe number of 6.3, which doesn't count, since the crystal absorbs at or near those wavelengths.", "Sunlight (AM1.5G) offers 15.3 mA/cm² above the band gap of 1.97 eV, of which a film 500 nm thick on a mirror, with no reflection at its front, absorbs 4.4. With only the radiative loss of a perfect absorber with that gap, a film's efficiency would be 6.6%."]}, "run_times": {"this_property": ["Our DFT code, HSE06 single point with band energies (20 atoms, 25 k-points, bands at 4 k-points): 4.6 min on 32 vCPUs (AMD EPYC).", "Our DFT code, r²SCAN+rVV10 single point with independent-particle optics (20 atoms, 32 k-points, 279 bands, k·p interpolation between the k-points): 3.2 min on 4 vCPUs (AMD EPYC).", "Our DFT code, r²SCAN+rVV10 single point with independent-particle optics (20 atoms, 32 k-points, 1 k-point for the optics, 77 empty bands): 72 s on 4 vCPUs (AMD EPYC).", "Together these used 2.7 vCPU-hours."]}}